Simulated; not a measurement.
{"formula": "Mg6InBi", "space_group": "P4/mmm", "property": "electric field gradients and quadrupole couplings", "method": {"name": "r²SCAN", "program": "dft", "known_error": "In our tests on 74 crystals, 83 quadrupole couplings of various elements lay typically 10% from the measured ones, and within 25% four times in five, though small ones can be far off."}, "notes": ["The gradients are for atoms at rest. Vzz is the tensor's principal value of largest size. A coupling is the size of eQVzz/h, for the isotope's tabulated quadrupole moment Q (Stone, IAEA, INDC(NDS)-0833, 2021, and for Bi arXiv:2503.19488). A site's number counts its element's sites in the structure's order. The gradients are calculated with harder PAW data than usual, which can change the gradients at elements other than Bi by about a tenth.", "Spin–orbit coupling is left out, which can move the gradients at and beside In and Bi. In our tests it moved some heavy elements' by next to nothing, and Bi's in Bi₂Se₃ by over half."], "caution": "Some of these results are doubtful; see the notes after them.", "values": {"sites": {"Mg1": {"Vzz_1e21_V_per_m2": -0.01}, "Mg2": {"Vzz_1e21_V_per_m2": -0.7, "asymmetry": 0.0, "isotope": "25Mg", "quadrupole_coupling_size_MHz": 3.36, "highest_NQR_line_MHz": 1.01}, "Mg3": {"Vzz_1e21_V_per_m2": -0.45, "asymmetry": 0.34, "isotope": "25Mg", "quadrupole_coupling_size_MHz": 2.19, "highest_NQR_line_MHz": 0.642}, "In": {"Vzz_1e21_V_per_m2": -1.9, "asymmetry": 0.0, "isotope": "115In", "quadrupole_coupling_size_MHz": 35.4, "highest_NQR_line_MHz": 5.9}, "Bi": {"Vzz_1e21_V_per_m2": 3.36, "asymmetry": 0.0, "Vzz_axis": "along c", "isotope": "209Bi", "quadrupole_coupling_size_MHz": 34.3, "highest_NQR_line_MHz": 5.72}}}, "structure": {"cell": {"a": 4.498, "c": 9.083}, "sites": [["Mg", "1a", 0, 0, 0], ["Mg", "1b", 0, 0, 0.5], ["Mg", "4i", 0, 0.5, 0.2369], ["In", "1c", 0.5, 0.5, 0], ["Bi", "1d", 0.5, 0.5, 0.5]], "relaxed_in": "r²SCAN", "starting_structure": "a calculated one from the Alexandria database"}, "ground_state": {"method": "r²SCAN", "program": "dft", "energy_above_hull_meV_per_atom": 39, "magnetic_order": "none"}, "notes_on_the_results": {"notes": ["At Bi, a coarser mesh of k-points changes the gradient by 10%.", "By Löwdin's projections, Bi's p orbital along the axis of Vzz holds 1.54 electrons, and the two across it 1.55 each on average. These counts move charge from anions to cations, so they compare only between sites with like neighbours, and to about 0.03 electron. In our tests an imbalance of under 0.2 electron followed the gradient poorly.", "At Mg1, Mg2, Mg3 and In, a coarser mesh of k-points may change the gradient by up to a quarter, or by 0.04 × 10²¹ V/m² where it is small.", "At Mg1 the asymmetry comes out as 0.00, and 25Mg's coupling and highest NQR line as 0.067 and 0.02 MHz. Only Vzz is given as a value, and it shows only that the gradient is near zero, since in a metal so small a one may be mostly the k-mesh's noise."]}, "run_times": {"this_property": ["r²SCAN single point with electric field gradients (8 atoms, 2,250 k-points, 800 eV cutoff): 30 s on 16 vCPUs (AMD EPYC).", "r²SCAN single point with electric field gradients (8 atoms, 980 k-points, 800 eV cutoff): 44 s on 4 vCPUs (AMD EPYC).", "r²SCAN single point (8 atoms, 486 k-points): 10 s on 4 vCPUs (AMD EPYC).", "Together these used 12 vCPU-minutes."]}}